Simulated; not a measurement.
{"formula": "ZrO2", "space_group": "P2_1/c", "property": "the bulk modulus, at the volume where the RPA's energy is least", "method": {"name": "the RPA on the bulk modulus, starting from the crystal as relaxed in r²SCAN", "program": "VASP 6.6.1; our DFT code", "in_general": "Exact exchange plus correlation in the random-phase approximation (RPA), on r²SCAN's orbitals, at five volumes, without vibrations. The ground state's own method gives the curve's shape. Against measurements listed by Goldzak et al. (2022) and Levämäki et al. (2014), it missed on average by 2% for seven simple insulators, 4% for ten nonmagnetic transition metals and 7% for five soft metals. r²SCAN missed by 3, 8 and 6%. VASP gives the exchange and correlation energies, or our DFT code for a soft metal, and in a check the other repeats them. Our own scripts choose the cells, combine and extrapolate the runs, and fit the curve."}, "values": {"bulk_modulus_by_the_RPA_in_GPa": null}, "structure": {"cell": {"a": 5.154, "b": 5.226, "c": 5.332, "beta": 99.41}, "sites": [["Zr", "4e", 0.2239, 0.0422, 0.2903], ["O", "4e", 0.0503, 0.7428, 0.5224], ["O", "4e", 0.4313, 0.1673, 0.6551]], "relaxed_in": "r²SCAN", "starting_structure": "a measured one from the Crystallography Open Database"}, "notes_on_the_results": {"notes": ["Bulk modulus by the RPA: not settled, since its energy and stress in r²SCAN don't follow the volume smoothly, as happens near a transition."]}, "run_times": {"this_calculation": ["Our DFT code, r²SCAN relaxation in a fixed cell, 11 runs (12 atoms, 280 k-points): from 17 s (5 steps) to 50 s (7 steps) on 16 vCPUs, summing to 5.1 min."]}}